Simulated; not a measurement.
{"formula": "Ir2InGa", "space_group": "P4/mmm", "property": "electric field gradients and quadrupole couplings", "method": {"name": "r²SCAN", "program": "dft", "known_error": "These runs use's own PAW data, which differ from the ground state's."}, "notes": ["The gradients are for atoms at rest. Vzz is the tensor's principal value of largest size. A coupling is the size of eQVzz/h, for the isotope's tabulated quadrupole moment Q (Stone, IAEA, INDC(NDS)-0833, 2021).", "Spin–orbit coupling is left out, which can move the gradients at and beside Ir and In. In our tests it moved some heavy elements' by next to nothing, and Bi's in Bi₂Se₃ by over half."], "caution": "Some of these results are doubtful; see the notes after them.", "structure": {"cell": {"a": 2.989, "c": 6.851}, "sites": [["Ir", "2g", 0, 0, 0.2779], ["In", "1c", 0.5, 0.5, 0], ["Ga", "1d", 0.5, 0.5, 0.5]], "relaxed_in": "r²SCAN", "starting_structure": "a calculated one from the Alexandria database"}, "values": {"sites": {"Ir": {"Vzz_1e21_V_per_m2": 8.88, "asymmetry": 0.0, "Vzz_axis": "along c", "isotope": "191Ir", "quadrupole_coupling_size_MHz": 175, "highest_NQR_line_MHz": 87.6}, "In": {"Vzz_1e21_V_per_m2": -4.97, "asymmetry": 0.0, "isotope": "115In", "quadrupole_coupling_size_MHz": 92.9, "highest_NQR_line_MHz": 15.5}, "Ga": {"Vzz_1e21_V_per_m2": -1.67, "asymmetry": 0.0, "isotope": "69Ga", "quadrupole_coupling_size_MHz": 6.91, "highest_NQR_line_MHz": 3.45}}}, "ground_state": {"method": "r²SCAN", "program": "dft", "energy_above_hull_meV_per_atom": 34, "magnetic_order": "none"}, "notes_on_the_results": {"notes": ["By Löwdin's projections in the DFT code, Ir's d orbitals hold 8.20 electrons, and dxy + dx²−y² − (dxz + dyz)/2 − dz² is −0.08, with z along the axis of Vzz. These counts move charge from anions to cations, so they compare only between sites with like neighbours, and to about 0.03 electron. A positive imbalance makes Vzz more positive, but uneven p orbitals, which aren't counted, often outweigh it.", "The gradient at Ir is less sure than the known error says.", "At In and Ga, a coarser mesh of k-points may change the gradient by up to a quarter, or by 0.04 × 10²¹ V/m² where it is small."]}, "run_times": {"this_property": ["r²SCAN single point with electric field gradients (4 atoms, 15,884 k-points): 71 s on 4 vCPUs (Intel Xeon).", "r²SCAN single point with electric field gradients on a coarser k-mesh as a check (4 atoms, 6,272 k-points): 36 s on 4 vCPUs (Intel Xeon).", "r²SCAN single point (4 atoms, 3,388 k-points): 20 s on 4 vCPUs (AMD EPYC).", "Together these used 8.5 vCPU-minutes."]}}